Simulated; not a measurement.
{"formula": "Rb2Te", "space_group": "Pnma", "property": "band gap under pressure", "method": {"name": "r²SCAN+rVV10, from cells of slightly less and more volume with the shape and atoms relaxed, at 0 K", "program": "dft", "known_error": "In our tests of r²SCAN on nine mostly stiff crystals without moments, the gap's dE/d ln V was on average 1.0 eV from the measured one and its dE/dP 7 meV per GPa, though a soft crystal's error per GPa can be many times that."}, "notes": ["The slopes leave out spin–orbit coupling, which can change them.", "The remaining notes are on the crystal's structure and ground state.", "The gap in r²SCAN+rVV10 is typically 20 to 30% too narrow, by our tests.", "With spin–orbit coupling a gap in r²SCAN+rVV10 is usually too narrow, so it needn't be nearer the real one than the gap without."], "caution": "Some of these results are doubtful; see the notes after them.", "values": {"gap_slope_with_pressure_meV_per_GPa": null, "gap_slope_with_log_volume_eV": null, "least_direct_gap_slope_with_log_volume_eV": null, "hydrostatic_bulk_modulus_GPa": 12.2}, "structure": {"cell": {"a": 8.861, "b": 5.542, "c": 10.986}, "sites": [["Rb", "4c", 0.0311, 0.25, 0.1794], ["Rb", "4c", 0.1536, 0.25, 0.5713], ["Te", "4c", 0.2467, 0.25, 0.8849]], "relaxed_in": "r²SCAN+rVV10", "starting_structure": "a calculated one from the Open Quantum Materials Database"}, "ground_state": {"method": "r²SCAN+rVV10", "program": "dft", "energy_above_hull_meV_per_atom": 0, "band_gap_eV": 2.26, "band_gap_with_spin_orbit_eV": 2.11, "magnetic_order": "none"}, "notes_on_the_results": {"notes": ["With 2% less and more volume (steps of 0.02 in ln V), and the shape and atoms relaxed, the pressure changes by +0.24 and −0.24 GPa, which is a bulk modulus of 12.2 GPa. Each 1% of volume changes a by 0.73%, b by 0.14% and c by 0.13%.", "The r²SCAN+rVV10 gap changes by +27 meV when squeezed and by −47 meV when stretched. Those make no single slope. The squeezed side alone gives a dE/d ln V of −1.33 eV and the stretched side −2.35, and neither counts as a result.", "The least direct gap changes by +27 meV when squeezed and by −47 meV when stretched. Those make no single slope. The squeezed side alone gives a dE/d ln V of −1.33 eV and the stretched side −2.35, and neither counts as a result."]}, "run_times": {"this_property": ["r²SCAN+rVV10 relaxation in a fixed cell, 8 runs (12 atoms, 90 k-points): from 10 s (1 step) to 17 s (3 steps) on 16 vCPUs, summing to 1.9 min.", "r²SCAN+rVV10 single point with band energies, 3 runs (12 atoms, bands at 14 k-points): from 17 s to 22 s (both of those: 24 k-points) on 4 vCPUs (AMD EPYC), summing to 56 s.", "Together these used 34 vCPU-minutes."]}}